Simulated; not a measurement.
{"reaction": "BF2(OH) → BF2 + OH", "what": "Loss of OH from difluoro(hydroxy)borane as a radical, in the gas", "ligands": {"OH": "hydroxo"}, "about": "Each species is calculated as one uncharged molecule in vacuum, in its lowest form found, whatever its form in a real solid, liquid or vapour. Molecules are chosen to fill series, and some have never been made.", "series": ["Loss of OH from MF2(OH) as a radical, in the gas", "Loss of X from BF2X as a radical, in the gas", "Loss of OH from B(OH)Z2 as a radical, in the gas", "Loss of OH from B(OH)ₙF₃₋ₙ as a radical, in the gas"], "method": {"program": "The DFT code, in Gaussian basis sets, with all electrons and scalar relativity (X2C).", "structures": "Shapes, conformers and spins were searched with the learned potential OrbMol-v2. The lowest few of each spin were then relaxed in PBE0-D3(BJ), which also gave the harmonic vibrations. That used x2c-TZVPPall on C and H, and the energies' basis on other atoms.", "energies": "Single points on those structures, each with a search for lower electronic states, in x2c-TZVPPall (quadruple zeta from K on) with added diffuse functions, and with no counterpoise correction. Open shells are unrestricted, and so is a singlet where that lowers it. Each species has the spin that is lowest in ωB97M-V, which is the main method. ωB97M(2) is a double hybrid.", "CCSD(T)": "On restricted Hartree–Fock orbitals, in x2c-TZVPPall, plus MP2's change on going to x2c-QZVPPall with added diffuse functions. Hf to Hg instead have cc-pwCVTZ-PP and cc-pwCVQZ-PP, with core potentials. The valence is correlated, with any shells just under it, and the rest is frozen. It isn't extrapolated to a complete basis.", "thermal_terms": "An ideal gas at 1 bar, of rigid rotors with PBE0-D3(BJ)'s unscaled harmonic vibrations. The entropy of modes under about 100 cm⁻¹ is damped by Grimme's formula. Only one conformer counts, so entropies and free energies of floppy molecules are rough. All the methods share these terms, and the spin–orbit shift.", "charges_and_bond_orders": "Intrinsic charges and spin populations come from the DFT code's own form of intrinsic atomic orbitals, and bond orders are Wiberg–Mayer indices in similar orbitals.", "spin_orbit_coupling": "Only degenerate radicals' first-order lowering is counted, from their PBE0 orbitals, or for a free atom from the DFT code's built-in PBE atom."}, "check_against_measurements": "This reaction counts as unchecked, as the check had too few cases like it. On 36 measured main-group bond enthalpies (nearly all to H, halogens or alkyls, and none of them to Ga or In), ωB97M-V is off by a mean of 10 kJ/mol (3.1%), and passes the marks that were set beforehand.", "check_of_the_search": "Of 139 random reactions that were searched again, with 2.5 times the effort and other random starts, 0 of 263 species and 2 of 32 saddles came out over 4 kJ/mol lower. The largest fall in a barrier was 41 kJ/mol (13%). The reaction enthalpies moved by a mean of 0.1 kJ/mol (0.04%). That leaves out 1 whose repeat hadn't ended.", "products_less_reactants": {"enthalpy_at_298_K_kJ_per_mol": {"ωB97M-V": 632.6, "PBE0-D3(BJ)": 612.1, "r²SCAN-D4": 604.8, "ωB97M(2)": 628.7, "CCSD(T)": 628.1}, "agreement": "The 5 values agree on its sign. They span 28 kJ/mol, or 4% of ωB97M-V's.", "its_parts_kJ_per_mol": {"ωB97M-V electronic energy": 650.0, "spin–orbit shift": -0.8, "PBE0-D3(BJ) zero-point energy": -24.0, "heating to 298 K": 7.4}, "PBE0-D3(BJ)_entropy_at_298_K_J_per_mol_K": 158, "ωB97M-V_Gibbs_energy_at_1_bar_kJ_per_mol": {"298 K": 586, "500 K": 553, "700 K": 521}, "D3(BJ)_dispersion's_part_of_PBE0's_value_kJ_per_mol": 1.8}, "the_broken_bond_in_PBE0-D3(BJ)": {"ligand": "OH", "distances_Å": {"B–O": 1.346}, "bond_order": 1.15, "relaxed_force_constant_N_per_m": 690, "ligand's_intrinsic_charge_e": -0.21, "ligand's_Bader_charge_e": -0.78, "electronic_energy_to_part_the_unrelaxed_fragments_kJ_per_mol": 631, "their_relaxation_afterwards_kJ_per_mol": {"the rest": -2, "the ligand": 0}}, "ceilings_on_the_rate": {"method": "A rough ceiling, as no path was searched: the equilibrium constant, times the rate at which the two products would rejoin if every collision of hard spheres 5 Å across did so, and at most kT/h. A barrier to rejoining, a change of spin or the need to line up makes the real rate lower, perhaps by powers of ten. It's the forward rate alone, in the high-pressure limit, so a small molecule at a reactor's pressure can be far slower, and a surface far faster. The rates aren't checked against measurements, and an error of 10 kJ/mol changes one 8-fold at 300 °C. The methods share their entropies, whose error can be tenfold too, and isn't in the spread.", "200 °C": {"log10_of_the_rate_per_s": {"ωB97M-V": -51.5, "PBE0-D3(BJ)": -49.3, "r²SCAN-D4": -48.5, "ωB97M(2)": -51.1, "CCSD(T)": -51.0}, "spread_across_methods_in_powers_of_ten": 3.1, "in_ωB97M-V": {"set_by": "the products' parting", "ΔH_kJ_per_mol": 634, "log10_of_the_prefactor_of_exp(−ΔH/RT)_per_s": 18.4}}, "300 °C": {"log10_of_the_rate_per_s": {"ωB97M-V": -39.4, "PBE0-D3(BJ)": -37.5, "r²SCAN-D4": -36.8, "ωB97M(2)": -39.0, "CCSD(T)": -39.0}, "spread_across_methods_in_powers_of_ten": 2.5, "in_ωB97M-V": {"set_by": "the products' parting", "ΔH_kJ_per_mol": 634, "log10_of_the_prefactor_of_exp(−ΔH/RT)_per_s": 18.4}}, "400 °C": {"log10_of_the_rate_per_s": {"ωB97M-V": -30.8, "PBE0-D3(BJ)": -29.2, "r²SCAN-D4": -28.7, "ωB97M(2)": -30.5, "CCSD(T)": -30.5}, "spread_across_methods_in_powers_of_ten": 2.2, "in_ωB97M-V": {"set_by": "the products' parting", "ΔH_kJ_per_mol": 634, "log10_of_the_prefactor_of_exp(−ΔH/RT)_per_s": 18.3}}}, "species": [{"species": "BF2(OH)", "name": "difluoro(hydroxy)borane", "formula": "HBF2O", "spin": "singlet", "starts_relaxed": {"by the learned potential": 24, "by DFT, until clearly higher": 3}, "in_PBE0-D3(BJ)": {"bonds_to_the_centre": [{"ligand": "F", "count": 1, "distances_Å": {"B–F": 1.317}, "bond_order": 0.95, "relaxed_force_constant_N_per_m": 699, "ligand's_intrinsic_charge_e": -0.36}, {"ligand": "F", "count": 1, "distances_Å": {"B–F": 1.327}, "bond_order": 0.94, "relaxed_force_constant_N_per_m": 656, "ligand's_intrinsic_charge_e": -0.38}, {"ligand": "OH", "count": 1, "distances_Å": {"B–O": 1.346}, "bond_order": 1.15, "relaxed_force_constant_N_per_m": 690, "ligand's_intrinsic_charge_e": -0.21}], "angles_degrees": {"F–B–F": [118], "F–B–O": [119, 122]}, "centre's_charge_e": {"intrinsic": 0.95, "Bader": 2.45}, "dipole_moment_D": 1.95, "highest_filled_level_eV": -10.78, "orbital_gap_eV": 10.3, "zero_point_energy_kJ_per_mol": 65.3, "entropy_at_298_K_J_per_mol_K": 272, "strongest_harmonic_infrared_bands_[cm⁻¹,km/mol]": [[686, 97], [1008, 115], [1445, 451], [1503, 427], [3919, 100]], "atoms_Å": "B 0.000 0.000 0.000; F -0.353 1.266 -0.081; F 0.955 -0.440 -0.810; O -0.612 -0.801 0.892; H -0.290 -1.703 0.879"}}, {"species": "BF2", "name": "boron difluoride", "formula": "BF2", "spin": "doublet", "⟨S²⟩_in_ωB97M-V": 0.751, "starts_relaxed": {"by the learned potential": 8, "by DFT, until clearly higher": 3}, "in_PBE0-D3(BJ)": {"bonds_to_the_centre": [{"ligand": "F", "count": 2, "distances_Å": {"B–F": 1.306}, "bond_order": 1.06, "relaxed_force_constant_N_per_m": 706, "ligand's_intrinsic_charge_e": -0.33}], "angles_degrees": {"F–B–F": [121]}, "centre's_charge_e": {"intrinsic": 0.66, "Bader": 1.71}, "centre's_intrinsic_spin_population": 0.91, "dipole_moment_D": 0.26, "highest_filled_level_eV": -7.28, "orbital_gap_eV": 5.02, "zero_point_energy_kJ_per_mol": 18.8, "entropy_at_298_K_J_per_mol_K": 247, "strongest_harmonic_infrared_bands_[cm⁻¹,km/mol]": [[521, 23], [1172, 109], [1442, 375]], "atoms_Å": "B 0.000 0.000 0.000; F 0.551 0.352 -1.131; F 0.656 -0.706 0.882"}}, {"species": "OH", "name": "hydroxyl radical", "formula": "HO", "smiles": "[OH]", "spin": "doublet", "⟨S²⟩_in_ωB97M-V": 0.753}], "run_times": ["search over shapes, conformers and spins, with the learned potential OrbMol-v2, 3 runs (2 to 5 atoms): 7 to 17 s each on 4 vCPUs (AMD EPYC, Intel Xeon).", "PBE0-D3(BJ) relaxations and vibrations, in the DFT code, 3 runs (2 to 5 atoms): 5 to 31 s each on 4 vCPUs (AMD EPYC).", "single points in four functionals, with PBE0's charges and bond orders, in the DFT code, 3 runs (2 to 5 atoms): 8 to 22 s each on 4 vCPUs (AMD EPYC).", "CCSD(T) in a triple-zeta basis, and MP2 in a quadruple-zeta one, in the DFT code, 3 runs (2 to 5 atoms): 3 to 10 s each on 4 vCPUs (AMD EPYC).", "PBE0-D3(BJ) single points of the two unrelaxed fragments, in the DFT code (3 atoms): 6 s on 4 vCPUs (AMD EPYC)."]}